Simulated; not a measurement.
{"formula": "Ba5Co5O14", "space_group": "C2", "property": "refractive index and optical absorption", "method": {"name": "r²SCAN+U by independent particles, moved to HSE06's gap, without excitons, local fields, phonons or spin–orbit coupling", "program": "dft", "known_error": "We have no test on magnets, and in our tests on 54 other crystals with direct gaps over 1.2 eV, it missed the refractive index measured below the gap by 3% on average."}, "notes": ["In a magnet one shift for all transitions is crude, and those within an ion's own shell, which colour many such crystals, are missing.", "The onsets share the error of HSE06's gap. In our tests on 44 magnetic insulators of 3d metals, HSE06 missed the measured gap, mostly an edge of absorption, by 0.7 eV on average, and was usually too wide.", "Coordinates of k are in the reciprocal axes of the conventional cell.", "The remaining notes are on the crystal's structure and ground state.", "In our tests on oxides, the gap in r²SCAN with a U missed measured ones by 0.5 eV on average, and was about as often too wide as too narrow.", "r²SCAN+U can choose the wrong magnetic order, or give one to a crystal that really has none.", "With a U, an order of the d orbitals can distort a crystal far more than it really does."], "caution": "The crystal's structure or ground state is in some doubt; see the notes after the results.", "structure": {"cell": {"a": 9.828, "b": 5.663, "c": 11.868, "beta": 90.02}, "sites": [["Ba", "2a", 0, 0, 0], ["Ba", "4c", 0.1661, 0.4843, 0.7713], ["Ba", "4c", 0.1678, 0.4814, 0.4195], ["Co", "2b", 0, 0.9814, 0.5], ["Co", "4c", 0.0025, 0.9827, 0.2916], ["Co", "4c", 0.1672, 0.4839, 0.1388], ["O", "4c", 0.0712, 0.2004, 0.6009], ["O", "4c", 0.0707, 0.763, 0.6019], ["O", "4c", 0.0798, 0.2315, 0.1981], ["O", "4c", 0.08, 0.7446, 0.191], ["O", "4c", 0.1485, 0.981, 0.3967], ["O", "4c", 0.1643, 0.9862, 0.8011], ["O", "4c", 0.168, 0.4636, 0.9928]], "relaxed_in": "r²SCAN+U (U = 2.3 eV on Co)", "starting_structure": "a calculated one from the Materials Project"}, "values": {"refractive_index_at_long_wavelengths": 2.3, "electronic_permittivity": 5.29, "refractive_index_at_589_nm": 2.51, "refractive_index_at_589_nm_by_polarisation": {"at 7° from a": 2.46, "along b": 2.47, "nearly perpendicular to the ab plane": 2.59}, "birefringence_at_long_wavelengths": 0.137, "birefringence_at_589_nm": 0.134, "abbe_number": null, "onset_of_direct_absorption_at_1_per_μm_eV": 2.62, "onset_above_band_gap_eV": 0.15, "onset_of_direct_absorption_at_10_per_μm_eV": 2.79, "direct_absorption_at_589_nm_per_μm": 0, "efficiency_of_an_ideal_solar_cell_0.5_μm_thick_by_direct_absorption_percent": 10.4}, "ground_state": {"method": "r²SCAN+U", "program": "dft", "energy_above_hull_meV_per_atom": 2, "magnetic_order": "ferrimagnetic", "kind_of_order_is_decided_in_this_method": false}, "notes_on_the_results": {"notes": ["Every transition is moved up by 1.21 eV, which makes the least direct gap 2.53 eV, as in HSE06. The band gap in HSE06 is 2.47 eV, and without a phonon or the flip of a spin nothing is absorbed between the two.", "The transition across r²SCAN+U's least direct gap, at the zone-boundary point k = (1, 0, 0), is forbidden or nearly so: its Kane energy 2|p|²/m is under 0.01 eV. The first transition at that point whose mean Kane energy is 1 eV or more lies 2.00 eV higher.", "Some polarisation reaches 1 per μm at 2.53 eV, and at 2.68 eV all of them do, a spread of 0.15 eV. The first polarisation lies along b and the last at 20° from c, 90° apart.", "Up to 10 eV, the mean ε₂, smoothed, has peaks of 3.4 at 3.0 eV, 6.5 at 4.7 eV and 3.4 at 7.7 eV.", "The mean index rises by 0.3122 from 656 to 486 nm, for an Abbe number of 4.8, which doesn't count, since the crystal absorbs at or near those wavelengths.", "Sunlight (AM1.5G) offers 6.6 mA/cm² above the band gap of 2.47 eV, of which a film 500 nm thick on a mirror, with no reflection at its front, absorbs 5.2 by direct transitions. With only the radiative loss of a perfect absorber with that gap, a film's efficiency would be 10.4%.", "The remaining notes are on the crystal's structure and ground state.", "The crystal's relaxation began in space group P-3m1 with 24 atoms in the primitive cell, and didn't keep that symmetry.", "The magnetic order is undecided, since the lowest states are too close to rank with confidence."]}, "run_times": {"this_property": ["HSE06 single point with band energies (24 atoms, 30 k-points, bands at 1 k-point, spin-polarised): 2.1 min on 16 vCPUs (AMD EPYC).", "r²SCAN+U single point with independent-particle optics, 2 runs (24 atoms, 120 k-points, spin-polarised): 4.2 min (1 k-point for the optics, 81 empty bands) and 35 min (122 empty bands) on 16 vCPUs (AMD EPYC).", "Together these used 11 vCPU-hours."]}}